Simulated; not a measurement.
{"formula": "La3Ga3Al2SnO14", "space_group": "P321", "property": "Mössbauer parameters", "of": {"nucleus": "119Sn"}, "method": {"name": "r²SCAN", "program": "dft", "known_error": "In our tests its isomer shifts missed 27 measured ones by 0.12 mm/s on average, and its splittings were typically a quarter off, and too large for tin(II)."}, "notes": ["The parameters are for atoms at rest. Velocities are for the γ ray of 23.87 keV. The splitting has the sign of eQVzz, for the excited level's tabulated quadrupole moment Q of −132 mb (Stone, IAEA, INDC(NDS)-0833, 2021).", "The isomer shift is against CaSnO₃ or SnO₂, from the density at the nucleus by a straight line that is fitted to the measured shifts of 27 sites. How well it ranks similar crystals hasn't been tested.", "Spin–orbit coupling is left out, which can move the gradients at and beside Sn. In our tests it moved some heavy elements' by next to nothing, and Bi's in Bi₂Se₃ by over half.", "The remaining notes are on the crystal's structure and ground state.", "The gap in r²SCAN is typically 20 to 30% too narrow, by our tests."], "structure": {"cell": {"a": 8.248, "c": 5.129}, "sites": [["La", "3e", 0.4299, 0, 0], ["Ga", "3f", 0.7525, 0, 0.5], ["Al", "2d", "1/3", "2/3", 0.4638], ["Sn", "1a", 0, 0, 0], ["O", "2d", "1/3", "2/3", 0.8024], ["O", "6g", 0.0857, 0.2286, 0.7603], ["O", "6g", 0.1529, 0.6877, 0.3126]], "relaxed_in": "r²SCAN", "starting_structure": "a calculated one from the Materials Project"}, "values": {"sites": {"Sn": {"isomer_shift_mm_per_s": 0.1, "quadrupole_splitting_mm_per_s": 0.32, "Vzz_1e21_V_per_m2": -3.83, "asymmetry": 0, "Vzz_axis": "along c"}}}, "ground_state": {"method": "r²SCAN", "program": "dft", "energy_above_hull_meV_per_atom": 17, "magnetic_order": "none"}, "notes_on_the_results": {"notes": ["By Löwdin's projections, Sn's valence shell holds 0.78 s and 1.46 p electrons, of which the p orbital along the axis of Vzz holds 0.49 electrons, and the two across it 0.48 each on average. These counts move charge from anions to cations, so they compare only between sites with like neighbours, and to about 0.03 electron. In our tests an imbalance of under 0.2 electron followed the gradient poorly. In a few test crystals an s electron was worth about +3.6 mm/s of shift, and a p electron −0.4."]}, "run_times": {"this_property": ["r²SCAN single point with electric field gradients (23 atoms, 180 k-points): 34 s on 4 vCPUs (AMD EPYC).", "r²SCAN single point (23 atoms, 180 k-points): 69 s on 4 vCPUs (AMD EPYC).", "Together these used 6.9 vCPU-minutes."]}}